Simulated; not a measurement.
{"formula": "AgIn2PSe2", "space_group": "I-4m2", "property": "point defect", "of": {"defect": "In vacancy"}, "method": {"name": "r²SCAN+rVV10 supercell at one k-point, searched from several starting structures in PBEsol, corrected for its size, and set against HSE06's band edges", "program": "VASP 6.6.1, with our DFT code for the band edges and the permittivity, and pydefect 0.10.1 for the correction", "known_error": "This sort of defect wasn't checked systematically, but donors' levels deeper than 0.1 eV were 0.4 eV from measured ones on average, and anion vacancies' 0.6 eV, and localised holes were up to 0.8 eV too deep; formation energies were 0.5 eV off for Schottky and Frenkel pairs, nearly all in halides, and a like calculation of neutral oxygen vacancies was 0.8 eV off."}, "notes": ["The remaining notes are on the crystal's structure and ground state.", "r²SCAN+rVV10 puts Cu's and Ag's filled d levels too high, so such a compound's gap is typically 0.6 to 1.1 eV too narrow, and can close."], "caution": "Some of these results are doubtful; see the notes after them.", "structure": {"cell": {"a": 4.18, "c": 18.456}, "sites": [["Ag", "2a", 0, 0, 0], ["In", "4e", 0, 0, 0.3289], ["P", "2c", 0, 0.5, 0.25], ["Se", "4f", 0, 0.5, 0.5865]], "relaxed_in": "r²SCAN+rVV10", "starting_structure": "a calculated one, made by putting other elements into a structure from the Materials Project or the Crystallography Open Database and relaxing it with the learned potential PET-OMat"}, "values": {"host_band_gap_eV": 0.86, "stable_charges": [1, -1, -2], "further_charges_may_be_stable": true, "transition_levels": [{"charges": "+1/-1", "above_valence_band_eV": 0.39, "below_conduction_band_eV": 0.46}, {"charges": "-1/-2", "above_valence_band_eV": null, "below_conduction_band_eV": null}], "formation_energy_with_fermi_level_at_valence_band_top_eV": {"+1": 2.71, "-1": 3.5, "-2": 4.13, "-3": 5.11}, "formation_energy_with_fermi_level_in_mid_gap_eV": 3.07, "growth_for_these_energies": {"favours_the_defect": "most", "chemical_potentials_from_elements_at_0_K_eV": {"In": -0.64}, "in_equilibrium_with": ["the phases into which the crystal would decompose, in its place", "elemental Ag", "solid AgP₂ from the Materials Project", "solid InP from the Materials Project"]}, "unpaired_electrons": {"+1": 0, "-1": 0, "-2": 1}}, "ground_state": {"method": "r²SCAN+rVV10", "program": "our DFT code", "energy_above_hull_meV_per_atom": 16, "magnetic_order": "none"}, "notes_on_the_results": {"notes": ["Charges from +1 to −3 were calculated, in a supercell of 54 atoms whose images lie 12.5 Å apart. There, at one mean-value k-point, away from Γ, VASP relaxed 27 defect structures with PBEsol, and then, with r²SCAN+rVV10, the best at each charge that the defect held. A relaxation stops, often at its first step in the second functional, once it is predicted to gain under 4 meV more in the first or 8 meV in the second, and that gain is counted. One that runs out of steps may have up to 50 meV left. The size correction (after Kumagai and Oba) uses a static permittivity of 10.1 to 11.3 by axis, from our DFT code's perturbation theory with r²SCAN. That functional gives this crystal a direct gap of only 0.37 eV, so the permittivity is a rough one, from a coarse k-mesh that avoids the points of high symmetry.", "Aligned by the mean electrostatic potential, HSE06's valence-band top lies 0.34 eV below r²SCAN+rVV10's, and its conduction-band bottom 0.20 eV above r²SCAN+rVV10's, whose gap is 0.31 eV with the supercell's settings. Unless it is said below, a deep level stays put while those edges move, so its depth changes by that edge's shift.", "The level (+1/−1) takes more than one electron at once (negative U), and there the charge 0 lies 0.33 eV higher by a hydrogen-like estimate. The level (−1/−2) isn't settled, since if the localised hole comes out too deep, it comes out too near the valence band. The crossing (−1/−3) doesn't depend on that, and lies 0.81 eV above the valence-band top.", "At a charge of −3, its 2 nearest P (at first 2.55 Å away) move about 0.35 Å inwards, and its 2 nearest Se (at first 2.61 Å away) move by 0.2 to 0.4 Å inwards. At a charge of −1, one Se atom nearby moves 3.2 Å, into the empty site, and then has 2 P at 2.34 to 2.49 Å and 1 Se at 2.83 Å. At a charge of +1, one Se atom nearby moves 3.1 Å, into the empty site, and then has 2 P at 2.33 to 2.47 Å and 1 Se at 2.83 Å. At a charge of −2 the defect has the localised hole. 23% of its orbital is on one Se, with 23% in all on two Ag, 7% on one P and 7% on another Se nearby. The first Se's bond to In, of 2.52 Å, lengthens by 0.05 Å, and its 2 bonds to Ag, of 2.54 to 2.59 Å, hardly change. Farther out, one Ag at 4.89 Å moves most, by 0.20 Å.", "These energies put the crystal 16 meV per atom above its competing phases of other formulas, which is within the functional's error, so it is taken as level with them, which narrows the chemical potentials' range or fixes them.", "At a charge of −1 at least one starting structure didn't settle, or rearranged the whole cell, and is left out. At a charge of −1 or above, the vacancy's holes can bond the anions around it in many ways. So further starting structures brought those anions together, or moved one towards the empty site. The most promising new structures, if any, were also relaxed in r²SCAN+rVV10, and count where it finds them clearly lower. A still lower one isn't ruled out.", "With the Fermi level at the conduction-band bottom, Ag on In's site and a distant vacancy of Ag together cost 1.1 eV less, so there this vacancy may turn into such a pair.", "These numbers aren't settled, and are only for information. Counted from the valence-band top, the runs put the level (−1/−2) at 0.63 eV.", "The size correction reaches 1.9 eV, so the energy at a charge of −3 is less sure. At a charge of −1 and +1 it has in effect become Se on In's site beside a vacancy of Se. No barrier to that change was calculated, so a plain vacancy may persist, with other levels. Only the nearest neighbours are listed, so longer bonds may be left out."]}, "run_times": {"this_property": ["Our DFT code, r²SCAN single point, 2 runs (6 atoms): 8 s (64 k-points) and 12 s (243 k-points) on 4 vCPUs (AMD EPYC).", "Our DFT code, r²SCAN single point with band energies, 4 runs (6 atoms): from 8 s (147 k-points, bands at 4 k-points) to 20 s (144 k-points, bands at 92 k-points) on 4 vCPUs (AMD EPYC), summing to 49 s.", "Our DFT code, HSE06 single point, 2 runs (6 atoms, 147 k-points): 35 to 42 s each on 16 vCPUs (AMD EPYC).", "Our DFT code, r²SCAN DFPT permittivity and Born charges with their ground state (6 atoms, 64 k-points): 3.1 min on 4 vCPUs (AMD EPYC).", "Our DFT code, r²SCAN DFPT Γ-point phonons with their ground state (6 atoms, 64 k-points): 12 min on 4 vCPUs (AMD EPYC).", "pydefect, finite-size charge corrections, 37 runs: 2 to 6 s each on 4 vCPUs (AMD EPYC), summing to 91 s.", "Its runs, timed or not, include those on the perfect crystal, and any on an element, but not those behind its hull of competing phases."]}}